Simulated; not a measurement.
{"formula": "C30H46", "space_group": "P-1", "property": "refractive index and optical absorption", "method": {"name": "r²SCAN+rVV10 by independent particles, moved to HSE06's gap, without excitons, local fields, phonons or spin–orbit coupling", "program": "dft", "known_error": "In our tests on three crystals of molecules or rare-gas atoms the refractive index was 6 to 9% too high, partly because their relaxed cells are denser than the measured ones."}, "notes": ["Local fields, which are strong in a molecule or a molecular ion, would lower the index most along its bonds, and can halve the birefringence.", "The onsets rest on HSE06's gap, which is too narrow in such crystals, and leave out excitons, which lower a real edge and so take back much of that error, or reverse it. In our two tests, that gap lay 0.3 and 0.4 eV above the measured edge of absorption.", "Coordinates of k are in the reciprocal axes of the conventional cell.", "The remaining notes are on the crystal's structure and ground state.", "In a crystal of molecules, the gap in r²SCAN+rVV10 was typically 35 to 45% narrower than by G₀W₀ in our tests."], "structure": {"cell": {"a": 5.928, "b": 9.823, "c": 10.393, "alpha": 90.46, "beta": 95.21, "gamma": 105.98}, "sites": [["C", "2i", 0.0335, 0.4539, 0.3758], ["C", "2i", 0.0568, 0.3953, 0.2441], ["C", "2i", 0.0543, 0.8297, 0.9633], ["C", "2i", 0.1269, 0.6306, 0.5473], ["C", "2i", 0.1572, 0.2667, 0.2542], ["C", "2i", 0.1546, 0.7025, 0.9741], ["C", "2i", 0.1652, 0.5891, 0.4245], ["C", "2i", 0.1806, 0.2085, 0.1209], ["C", "2i", 0.1789, 0.644, 0.8413], ["C", "2i", 0.2, 0.114, 0.7], ["C", "2i", 0.2593, 0.2703, 0.7408], ["C", "2i", 0.3444, 0.6865, 0.3475], ["C", "2i", 0.4107, 0.8432, 0.3905], ["C", "2i", 0.4236, 0.0661, 0.6993], ["C", "2i", 0.4302, 0.3619, 0.6541], ["H", "2i", 0.0322, 0.8675, 0.0593], ["H", "2i", 0.0402, 0.184, 0.3067], ["H", "2i", 0.037, 0.6196, 0.0262], ["H", "2i", 0.0779, 0.0491, 0.7629], ["H", "2i", 0.0993, 0.305, 0.7388], ["H", "2i", 0.1091, 0.0986, 0.6018], ["H", "2i", 0.1804, 0.4765, 0.1938], ["H", "2i", 0.1806, 0.917, 0.9207], ["H", "2i", 0.2266, 0.7349, 0.5856], ["H", "2i", 0.2511, 0.1166, 0.1303], ["H", "2i", 0.2469, 0.5511, 0.8505], ["H", "2i", 0.2523, 0.879, 0.3946], ["H", "2i", 0.2662, 0.6807, 0.2469], ["H", "2i", 0.3097, 0.2894, 0.073], ["H", "2i", 0.3094, 0.7241, 0.7937], ["H", "2i", 0.3283, 0.2965, 0.3122], ["H", "2i", 0.3261, 0.7315, 0.0315], ["H", "2i", 0.3393, 0.2845, 0.8414], ["H", "2i", 0.3453, 0.355, 0.5551], ["H", "2i", 0.3808, 0.9541, 0.6692], ["H", "2i", 0.4734, 0.4733, 0.6851], ["H", "2i", 0.5018, 0.8573, 0.4885], ["H", "2i", 0.4874, 0.9245, 0.2022]], "relaxed_in": "r²SCAN+rVV10", "starting_structure": "a measured one from the Crystallography Open Database"}, "values": {"refractive_index_at_long_wavelengths": 1.67, "electronic_permittivity": 2.78, "refractive_index_at_589_nm": 1.69, "refractive_index_at_589_nm_by_polarisation": {"at 36° from a": 1.62, "at 40° from b": 1.71, "at 23° from c": 1.74}, "birefringence_at_long_wavelengths": 0.103, "birefringence_at_589_nm": 0.118, "abbe_number": 41, "onset_of_direct_absorption_at_1_per_μm_eV": 5.36, "onset_above_band_gap_eV": 0.1, "onset_of_direct_absorption_at_10_per_μm_eV": 5.36, "direct_absorption_at_589_nm_per_μm": 0, "efficiency_of_an_ideal_solar_cell_0.5_μm_thick_by_direct_absorption_percent": 0.0}, "ground_state": {"method": "r²SCAN+rVV10", "program": "dft", "energy_above_hull_meV_per_atom": 60, "magnetic_order": "none"}, "notes_on_the_results": {"notes": ["Every transition is moved up by 0.80 eV, which makes the least direct gap 5.36 eV, as in HSE06. The band gap in HSE06 is 5.27 eV, and without phonons nothing is absorbed between the two.", "The transition across r²SCAN+rVV10's least direct gap, at a point near k = (−0.28, 0.51, 0.49), is allowed: its Kane energy 2|p|²/m is 1.43 eV, as a mean over polarisations.", "Some polarisation reaches 1 per μm at 5.36 eV, and each has done so by 6.31 eV. But they don't all reach it at once until 6.81 eV.", "Up to 12 eV, the mean ε₂, smoothed by 0.1 eV, has peaks of 2.2 at 5.7 eV and 2.1 at 6.0 eV."]}, "run_times": {"this_property": ["HSE06 single point with band energies (76 atoms, 12 k-points, bands at 6 k-points): 23 s on 32 vCPUs (Intel Xeon).", "r²SCAN+rVV10 single point with independent-particle optics (76 atoms, 40 k-points, 241 bands, k·p interpolation between the k-points): 53 s on 16 vCPUs (AMD EPYC).", "r²SCAN+rVV10 single point with independent-particle optics (76 atoms, 40 k-points, 1 k-point for the optics, 113 empty bands): 39 s on 16 vCPUs (AMD EPYC).", "Together these used 37 vCPU-minutes."]}}